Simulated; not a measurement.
{"material": "amorphous Sn₃₉Zn₃₆Ga₂₅ oxide", "family": "amorphous oxide semiconductors", "design": {"base": "Zn", "second": "Sn", "second_percent": 39, "third": "Ga", "third_percent": 25, "fourth": null, "fourth_percent": 0}, "nominal_atomic_percent": {"Ga": 9.94, "O": 60.24, "Sn": 15.51, "Zn": 14.31}, "method": "One cell of this glass, which learned potentials quenched from the melt and DFT then relaxed. One cell's values scatter about the glass's. Springs kept the hot anions from pairing. So fast a quench leaves more disorder than a real glass has, and the composition may really crystallise or unmix. VASP then calculated the cells in r²SCAN+rVV10 at one k-point, without spin. A cell counts as relaxed if no force is over 0.15 eV/Å. A learned potential proposes how the ions follow a strain or a field, and directions in which it slides are pinned. That can leave one cell's modulus a fifth too high. The moduli are Voigt's averages, an upper bound. Neighbours are counted within 1.32 times the cation's usual distance to its three nearest anions, and their means are over the cations. The mean bond length averages each kind of bond's median. The formation energy is from the elements' crystals and molecules, whose runs had their own cutoff and k-meshes, with no correction. The electrons' responses are plain r²SCAN's. ε∞ is from our DFT code, by perturbation theory on a 3×3×3 mesh, with the cells as VASP had relaxed them. The ions' part of κ is VASP's, with Born charges from a finite field at one k-point. The spectrum is VASP's, of independent electrons on a 3×3×3 mesh, with the empty bands raised by HSE06's shift. Tauc's line is fitted where α is 30,000 to 200,000 per cm, and no gap is given where it ends well below the cells' lowest transitions. The index is at 633 nm, from our DFT code's ε∞, with that spectrum's dispersion.", "check_against_measurements": {"summary": "Against measurements on dense films and bulk glasses of oxides and oxynitrides, this method's mean error, and its root-mean-square error in a change, were: density 1% low and 5% (45 cases); Young's modulus 18% low and 21% (29 cases); index 1% high and 3% (34 cases); dielectric constant κ 3% low and 37% (76 cases); Tauc gap 13% low and 23% (31 cases, and 1 with no value). Over amorphous materials of all sorts, they were 1% high and 2% for 50 bond lengths, and 1% high and 13% for 53 coordination numbers. No formation energy or thermal conductivity was compared. Those cases had ε∞ from VASP's finite field at one k-point, so the index and κ with our DFT code's ε∞ haven't been compared with measurements.", "properties": {"density": {"bar": "met", "least_change_taken_as_resolved": "12%"}, "Young's modulus": {"bar": "missed, with an error in a change of 21% (23% among films), against a bar of 11% and 64% for predicting no change", "least_change_taken_as_resolved": "26%"}, "refractive index": {"bar": "missed, with an error in a change of 4.1% among films, against a bar of 3.5% and 19% for predicting no change", "least_change_taken_as_resolved": "7%"}, "dielectric constant κ": {"bar": "missed, with an error in a change of 37% (45% among films), against a bar of 15% and 90% for predicting no change", "least_change_taken_as_resolved": "57%"}, "mean bond length": {"bar": "missed, with an error in a change of 2.7% among films, against a bar of 2% and 22% for predicting no change", "least_change_taken_as_resolved": "4%"}, "mean coordination number": {"bar": "missed, with an error in a change of 13% (15% among films), against a bar of 10% and 69% for predicting no change", "least_change_taken_as_resolved": "17%"}}}, "atoms_in_the_cell": {"Ga": 10, "O": 62, "Sn": 16, "Zn": 15}, "density_g_per_cm3": 5.95, "youngs_modulus_gpa": 121.85, "mean_coordination": 4.951, "mean_bond_length_angstrom": 2.0, "formation_energy_ev_per_atom": -1.785, "static_dielectric_constant": 14.184, "refractive_index": 2.04, "bulk_modulus_gpa": 102.9, "shear_modulus_gpa": 46.771, "electronic_dielectric_constant": 3.993, "hse06_gap_between_levels_at_gamma_ev": 2.772, "failures": [], "structure_from_the_learned_potential": {"cubic_cell_side_angstrom": 10.865, "positions_angstrom": {"Ga": [[1.061, 4.881, 10.644], [3.622, 5.013, 5.192], [2.772, 4.099, 2.258], [3.561, 0.452, 4.898], [8.441, 0.683, 0.163], [7.393, 3.95, 6.128], [0.719, 3.808, 4.635], [0.083, 7.278, 9.03], [4.232, 1.122, 1.86], [6.536, 5.018, 3.376]], "O": [[10.642, 6.15, 10.437], [10.614, 2.802, 3.374], [3.102, 6.897, 2.826], [7.184, 10.396, 10.305], [5.594, 3.587, 8.577], [10.278, 1.096, 8.043], [5.399, 0.249, 5.3], [8.059, 6.41, 9.766], [4.049, 9.998, 10.055], [2.54, 4.014, 4.057], [1.156, 4.809, 1.651], [4.156, 4.909, 1.369], [7.991, 1.843, 4.676], [2.678, 4.727, 9.829], [3.102, 1.148, 6.661], [5.859, 8.347, 5.453], [5.941, 0.43, 2.507], [8.608, 8.284, 0.753], [2.949, 2.586, 1.129], [6.263, 3.338, 2.751], [3.042, 6.734, 5.666], [8.42, 9.96, 3.54], [8.35, 2.918, 7.338], [6.113, 4.558, 10.758], [4.135, 9.288, 7.541], [5.76, 3.019, 5.777], [1.221, 10.214, 7.37], [5.27, 8.346, 2.691], [2.903, 10.616, 1.856], [4.06, 1.778, 3.64], [0.401, 5.63, 4.605], [4.622, 6.332, 8.505], [1.072, 6.54, 7.696], [7.969, 10.198, 6.554], [8.77, 4.339, 1.144], [3.447, 2.193, 9.187], [6.801, 6.223, 2.021], [1.128, 8.648, 9.748], [0.241, 3.169, 10.425], [7.098, 5.47, 7.177], [8.548, 1.613, 1.73], [9.901, 6.751, 2.506], [9.596, 8.604, 8.676], [10.758, 10.764, 2.557], [6.533, 8.467, 8.227], [1.122, 8.6, 1.811], [5.335, 1.891, 0.403], [3.376, 7.616, 0.033], [1.712, 0.701, 4.539], [5.945, 7.657, 10.655], [5.151, 5.733, 4.414], [0.356, 8.664, 4.737], [1.678, 0.184, 10.006], [0.538, 2.973, 6.23], [5.717, 0.855, 8.005], [3.187, 9.487, 4.472], [7.909, 4.894, 4.623], [8.179, 2.248, 10.066], [10.075, 0.356, 5.34], [9.937, 10.568, 10.761], [3.353, 4.198, 6.797], [8.813, 7.443, 5.584]], "Sn": [[9.302, 9.289, 5.219], [7.809, 8.511, 9.794], [4.313, 3.563, 10.55], [4.221, 7.749, 4.35], [1.477, 9.88, 3.423], [0.021, 10.253, 9.037], [8.684, 6.271, 0.968], [6.083, 1.796, 4.046], [0.881, 1.058, 6.367], [4.366, 2.56, 7.35], [5.962, 9.918, 6.81], [9.431, 1.104, 3.447], [4.602, 8.194, 9.222], [6.397, 5.494, 9.036], [2.372, 9.392, 0.328], [4.792, 6.87, 1.385]], "Zn": [[2.973, 10.688, 8.311], [9.41, 6.108, 4.262], [8.636, 1.171, 6.532], [6.656, 9.579, 2.93], [10.086, 9.246, 1.488], [9.792, 2.71, 9.024], [10.354, 3.44, 1.582], [7.024, 7.041, 6.164], [1.096, 7.09, 5.811], [5.468, 0.437, 9.997], [2.776, 5.612, 8.046], [7.006, 2.204, 8.603], [1.818, 2.011, 10.411], [7.205, 3.158, 0.989], [1.05, 6.632, 2.615]]}}, "structure_relaxed_by_dft": {"cubic_cell_side_angstrom": 10.844, "positions_angstrom": {"Ga": [[1.056, 4.879, 10.645], [3.632, 5.009, 5.193], [2.765, 4.061, 2.27], [3.547, 0.46, 4.885], [8.436, 0.682, 0.165], [7.388, 3.936, 6.115], [0.72, 3.805, 4.637], [0.064, 7.253, 9.01], [4.226, 1.114, 1.844], [6.538, 5.007, 3.364]], "O": [[10.606, 6.151, 10.446], [10.601, 2.791, 3.378], [3.098, 6.874, 2.827], [7.175, 10.384, 10.262], [5.588, 3.579, 8.565], [10.266, 1.093, 8.04], [5.386, 0.258, 5.291], [8.056, 6.401, 9.735], [4.052, 9.971, 10.058], [2.545, 3.992, 4.073], [1.145, 4.782, 1.669], [4.145, 4.886, 1.379], [7.977, 1.847, 4.68], [2.678, 4.734, 9.821], [3.087, 1.147, 6.653], [5.851, 8.349, 5.426], [5.945, 0.423, 2.487], [8.555, 8.283, 0.764], [2.937, 2.562, 1.119], [6.255, 3.324, 2.744], [3.044, 6.733, 5.668], [8.411, 9.937, 3.534], [8.357, 2.92, 7.343], [6.086, 4.578, 10.739], [4.119, 9.285, 7.526], [5.744, 3.018, 5.761], [1.214, 10.177, 7.343], [5.242, 8.343, 2.657], [2.902, 10.583, 1.848], [4.054, 1.782, 3.622], [0.416, 5.633, 4.588], [4.601, 6.323, 8.465], [1.036, 6.498, 7.67], [7.954, 10.183, 6.549], [8.745, 4.337, 1.149], [3.435, 2.195, 9.168], [6.793, 6.225, 2.015], [1.145, 8.615, 9.704], [0.231, 3.169, 10.402], [7.09, 5.456, 7.165], [8.56, 1.623, 1.731], [9.881, 6.77, 2.502], [9.572, 8.591, 8.652], [10.738, 10.746, 2.546], [6.513, 8.453, 8.203], [1.122, 8.575, 1.803], [5.338, 1.901, 0.394], [3.367, 7.585, 0.029], [1.697, 0.711, 4.52], [5.929, 7.617, 10.612], [5.163, 5.738, 4.416], [0.359, 8.657, 4.729], [1.677, 0.174, 9.987], [0.524, 2.97, 6.24], [5.708, 0.858, 7.982], [3.177, 9.47, 4.461], [7.917, 4.88, 4.613], [8.165, 2.255, 10.058], [10.059, 0.355, 5.342], [9.923, 10.523, 10.741], [3.341, 4.183, 6.793], [8.796, 7.426, 5.59]], "Sn": [[9.283, 9.27, 5.219], [7.789, 8.497, 9.77], [4.3, 3.562, 10.528], [4.216, 7.742, 4.336], [1.477, 9.866, 3.405], [0.025, 10.227, 9.015], [8.672, 6.268, 0.964], [6.077, 1.782, 4.032], [0.883, 1.055, 6.357], [4.363, 2.554, 7.334], [5.95, 9.904, 6.794], [9.421, 1.104, 3.454], [4.58, 8.178, 9.193], [6.379, 5.499, 9.013], [2.366, 9.356, 0.326], [4.786, 6.841, 1.376]], "Zn": [[2.963, 10.681, 8.307], [9.399, 6.107, 4.257], [8.629, 1.17, 6.54], [6.66, 9.541, 2.894], [10.051, 9.208, 1.51], [9.773, 2.738, 8.988], [10.316, 3.405, 1.574], [6.993, 7.016, 6.135], [1.101, 7.099, 5.802], [5.456, 0.438, 9.98], [2.748, 5.597, 8.024], [6.999, 2.195, 8.596], [1.799, 2.003, 10.39], [7.186, 3.153, 0.974], [1.053, 6.606, 2.637]]}}, "run_times": ["melt and quench on the learned potential PET-MAD-S 1.6 (101 atoms): 9,873 s on 4 vCPUs (AMD EPYC).", "r²SCAN response to a field in our DFT code, 4 runs (98 to 103 atoms): 28 to 30 s each on one H100."]}